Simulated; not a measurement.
{"property": "core-level binding energies and their shifts (XPS)", "surface": "bare Mo(110)", "species": "imidazole (imidazole), adsorbed whole. 3 of its C are each bonded to 1 Mo of the surface; 1 of its N is bonded to 2 Mo of the surface; 1 of its N is bonded to 1 Mo of the surface.", "structure_from": "r²SCAN+rVV10 in our DFT code relaxed it, after a search with a learned potential. It's the lowest structure found in which the adsorbate stays whole, and its reactions, which may lead lower, weren't searched for. In that functional it lies at -2.57 eV from the clean slab and the free adsorbate.", "series": ["Core levels after adsorption of aromatic rings on bare Mo(110), changing the ring", "Core levels after adsorption of imidazole on the close-packed faces of bare metals, changing the metal", "Core levels after adsorption of imidazole on the metals, nitrides and oxides that meet in selective deposition, changing the surface"], "slab": "The slab was cut from the bulk crystal, with 4 atomic layers. The lowest 2 are held at the bulk's places. Here its cell has 64 Mo, 3 C, 2 N and 4 H in all, on 1.12 nm², which makes 0.89 of the added species per nm².", "definition": "A binding energy is the energy that takes one electron out of that atom's core shell, with the other electrons relaxed and the nuclei held, as in the main line of an X-ray photoelectron spectrum (XPS). It counts from the Fermi level. For a shift from a gas, the clean face's work function is added. A shift is this line less the other, so that a positive one is a higher binding energy. Its initial-state part is the change in the depth of the shell's Kohn–Sham level without a hole, and its final-state part is the rest, which is negative where the hole is better screened. Satellites, multiplets and vibrations are left out.", "method": "Plane-wave PAW DFT in VASP 6.6.1, in r²SCAN, RPBE and PBEsol, all on that one structure, with a cutoff of 450 eV, real-space projectors, Gaussian smearing of 0.15 eV, a Γ-centred 3×3 mesh, and the Coulomb kernel cut off across the vacuum. The PAW files are Mo_sv, C, N_GW and H. Each energy is the difference of two self-consistent total energies, with and without the hole (ΔSCF). The hole is spherical and has no spin, and the rest of the core is frozen. The runs have no spin. The electron goes to the Fermi level. Our own classical correction, for a charge and its mirror image with the calculated dipole, takes out the repulsion of the hole's periodic images. Charges are Bader's, from critic2, and count the hole's own. They're only a rough guide to a shift, since a hole makes its atom's basin swell, and the border between two atoms of one element moves easily. So a species' gain of Bader electrons overstates what the hole draws from the slab, most of all where its atom is bonded to the surface. A bond here is a distance within about 0.4 Å of the sum of two covalent radii.", "scale": "The calculation gives only differences, so each functional is made to match one measured line of each element, which no shift depends on: N 1s at 405.52 eV in NH3 gas (as given by Jana and Herbert, 2023); C 1s at 290.84 eV in CH4 gas (as given by Wang and Chong, 2025); Mo 3d5/2 at 227.9 eV from the Fermi level in molybdenum (as given by the X-Ray Data Booklet).", "known_errors": "Our lab check was on faces of metals, clean and with atoms or small molecules. r²SCAN missed 19 measured shifts of the substrate's own top atoms by 0.07 eV on average, or 20% of their mean size (RPBE by 0.06 eV and PBEsol by 0.06 eV), and by 0.1 at most, and had the right sign in 15 of the 15 of 0.2 eV or more. It missed 34 binding energies by 0.20 eV on average, or 0.05% (RPBE by 0.26 eV and PBEsol by 0.27 eV), and by 0.7 at most. In a change of those from one species or surface to another it missed by 0.29 eV, or 23% of the changes' mean size. That met our own marks. It had no case like this one, with such a species on this sort of substrate, so these values' errors may be larger. On the molecules by which we chose the PAW files, r²SCAN's shifts differed on average from those of all-electron PySCF, whose whole core relaxes, by 0.04 eV for N (1%; 8 molecules; 0.02 eV in the final-state part alone), 0.05 eV for C (1%; 10 molecules; 0.03 eV in the final-state part alone) and 0.17 eV for Mo (3%; 4 molecules; 0.04 eV in the final-state part alone). In tests on Al, Cu or Ru, a line moved by 0.02 eV on average and 0.07 at most with the holes twice as far apart, at the same coverage (6 holes, in PBEsol); by 0.01 eV on average and 0.02 at most with a finer k-mesh (6 holes, in PBEsol); by 0.04 eV on average and 0.14 at most with a cutoff of 600 eV and exact projectors (6 holes, in r²SCAN). At the top of a tall species the holes' distance moved one by 0.11 eV. No thicker slab of a metal was tested. No shift of a surface species from a free molecule was checked against measurements, and such a one also has the error of the face's vacuum level. The lines are for this coverage, and include the field of the species in the other cells. In three PBEsol tests outside metals, a quarter of the coverage moved a line by 0.14 to 0.37 eV, or 14 to 27% of the species' change to the vacuum level. A line also depends on its structure: bonds 0.02 Å shorter moved one molecule's Hf 4f by 0.22 eV.", "substrate": {"about": "Its own lines are of a hole in a supercell of 64 atoms of the bulk crystal, at the slab's calculated lattice. The scales' crystals have lattices of their own, so even a pure metal's line can differ a little from the one that sets its scale.", "binding_energy_eV": {"Mo 3d5/2": {"r²SCAN": 227.9, "RPBE": 227.9, "PBEsol": 227.9}}, "clean_face's_work_function_eV": {"r²SCAN": 4.63, "RPBE": 4.45, "PBEsol": 4.74}, "work_function_with_the_species_in_r²SCAN_eV": 3.82}, "lines": [{"line": "N 1s", "atom": "N1", "which_is": "N in imidazole, bonded to 2 C, and to 2 Mo of the surface", "atoms_like_it_with_itself": 1, "bond_lengths_ang": {"C": [1.42, 1.45], "surface Mo": [2.16, 2.25]}, "height_over_the_clean_face's_outermost_heavy_atom_ang": 1.7, "binding_energy_eV": {"r²SCAN": 398.41, "RPBE": 398.48, "PBEsol": 398.67}, "shifts": [{"from": "free imidazole's N bonded to 2 C", "eV": {"r²SCAN": -1.29, "RPBE": -1.32, "PBEsol": -1.03}, "initial-state_part_in_r²SCAN_eV": 2.45, "final-state_part_in_r²SCAN_eV": -3.74}], "in_r²SCAN": {"bader_charge_without_and_with_the_hole_e": [-1.23, -1.19], "species'_gain_of_bader_electrons_with_the_hole": 0.8, "correction_for_the_hole's_images_already_included_eV": 0.0}}, {"line": "C 1s", "atom": "C2", "which_is": "C in imidazole, bonded to H and 2 N, and to Mo of the surface", "atoms_like_it_with_itself": 1, "bond_lengths_ang": {"H": [1.1], "N": [1.45, 1.5], "surface Mo": [2.22]}, "height_over_the_clean_face's_outermost_heavy_atom_ang": 1.9, "binding_energy_eV": {"r²SCAN": 285.16, "RPBE": 285.19, "PBEsol": 285.33}, "shifts": [{"from": "free imidazole's C bonded to H and 2 N", "eV": {"r²SCAN": -2.13, "RPBE": -2.14, "PBEsol": -1.89}, "initial-state_part_in_r²SCAN_eV": 1.05, "final-state_part_in_r²SCAN_eV": -3.18}], "in_r²SCAN": {"bader_charge_without_and_with_the_hole_e": [0.37, -0.47], "species'_gain_of_bader_electrons_with_the_hole": 0.79, "correction_for_the_hole's_images_already_included_eV": -0.01}}, {"line": "N 1s", "atom": "N3", "which_is": "N in imidazole, bonded to H and 2 C, and to Mo of the surface", "atoms_like_it_with_itself": 1, "bond_lengths_ang": {"H": [1.02], "C": [1.48, 1.5], "surface Mo": [2.2]}, "height_over_the_clean_face's_outermost_heavy_atom_ang": 2.1, "binding_energy_eV": {"r²SCAN": 399.73, "RPBE": 399.77, "PBEsol": 399.89}, "shifts": [{"from": "free imidazole's N bonded to H and 2 C", "eV": {"r²SCAN": -2.37, "RPBE": -2.42, "PBEsol": -2.16}, "initial-state_part_in_r²SCAN_eV": 0.76, "final-state_part_in_r²SCAN_eV": -3.13}], "in_r²SCAN": {"bader_charge_without_and_with_the_hole_e": [-1.17, -1.21], "species'_gain_of_bader_electrons_with_the_hole": 0.73, "correction_for_the_hole's_images_already_included_eV": -0.01}}, {"line": "C 1s", "atom": "C4", "which_is": "C in imidazole, bonded to H, N and C, and to Mo of the surface", "atoms_like_it_with_itself": 2, "bond_lengths_ang": {"H": [1.08], "N": [1.42], "C": [1.46], "surface Mo": [2.14]}, "height_over_the_clean_face's_outermost_heavy_atom_ang": 2.1, "binding_energy_eV": {"r²SCAN": 284.67, "RPBE": 284.69, "PBEsol": 284.81}, "shifts": [{"from": "free imidazole's C bonded to H, C and N (the one at 290.84 eV in r²SCAN, 1.37 and 1.37 Å from its heavy neighbours)", "eV": {"r²SCAN": -1.54, "RPBE": -1.61, "PBEsol": -1.37}, "initial-state_part_in_r²SCAN_eV": 1.86, "final-state_part_in_r²SCAN_eV": -3.4}], "in_r²SCAN": {"bader_charge_without_and_with_the_hole_e": [0.15, -0.84], "species'_gain_of_bader_electrons_with_the_hole": 0.86, "range_of_the_like_atoms'_initial-state_shifts_from_this_one_eV": [0.0, 0.23], "correction_for_the_hole's_images_already_included_eV": 0.0}}, {"line": "Mo 3d5/2", "atom": "Mo5", "which_is": "surface Mo bonded to 10 Mo, and to 2 C and N of the species", "atoms_like_it_with_itself": 1, "bond_lengths_ang": {"Mo": "2.65 to 3.33", "species C": [2.14, 2.25], "species N": [2.25]}, "height_over_the_clean_face's_outermost_heavy_atom_ang": 0.0, "binding_energy_eV": {"r²SCAN": 227.65, "RPBE": 227.66, "PBEsol": 227.65}, "shifts": [{"from": "the substrate's own line", "eV": {"r²SCAN": -0.25, "RPBE": -0.23, "PBEsol": -0.24}, "initial-state_part_in_r²SCAN_eV": -0.25, "final-state_part_in_r²SCAN_eV": 0.0}], "in_r²SCAN": {"bader_charge_without_and_with_the_hole_e": [0.38, -0.08], "correction_for_the_hole's_images_already_included_eV": 0.0}}, {"line": "Mo 3d5/2", "atom": "Mo6", "which_is": "surface Mo bonded to 10 Mo, and to C of the species", "atoms_like_it_with_itself": 1, "bond_lengths_ang": {"Mo": "2.68 to 3.33", "species C": [2.22]}, "height_over_the_clean_face's_outermost_heavy_atom_ang": 0.0, "binding_energy_eV": {"r²SCAN": 227.68, "RPBE": 227.65, "PBEsol": 227.65}, "shifts": [{"from": "the substrate's own line", "eV": {"r²SCAN": -0.22, "RPBE": -0.24, "PBEsol": -0.25}, "initial-state_part_in_r²SCAN_eV": -0.11, "final-state_part_in_r²SCAN_eV": -0.11}], "in_r²SCAN": {"bader_charge_without_and_with_the_hole_e": [0.2, -0.25], "correction_for_the_hole's_images_already_included_eV": 0.0}}, {"line": "Mo 3d5/2", "atom": "Mo7", "which_is": "surface Mo bonded to 10 Mo, and to N of the species", "atoms_like_it_with_itself": 2, "bond_lengths_ang": {"Mo": "2.64 to 3.18", "species N": [2.16]}, "height_over_the_clean_face's_outermost_heavy_atom_ang": 0.1, "binding_energy_eV": {"r²SCAN": 227.83, "RPBE": 227.81, "PBEsol": 227.82}, "shifts": [{"from": "the substrate's own line", "eV": {"r²SCAN": -0.06, "RPBE": -0.08, "PBEsol": -0.08}, "initial-state_part_in_r²SCAN_eV": 0.05, "final-state_part_in_r²SCAN_eV": -0.11}], "in_r²SCAN": {"bader_charge_without_and_with_the_hole_e": [0.27, -0.17], "correction_for_the_hole's_images_already_included_eV": 0.0}}], "agreement_of_the_functionals": {"shifts_whose_sign_they_agree_on": 6, "shifts_whose_sign_they_disagree_on": 0, "other_shifts_within_0.1_eV_of_zero_in_one_or_more": 1, "their_mean_span": "0.16 eV, or 14% of the shifts' mean size"}, "clean_face's_top_atoms'_binding_energies_in_r²SCAN_eV": ["Mo bonded to 10 Mo, 0.0 Å deep: 227.71", "Mo bonded to 14 Mo, 2.1 Å deep: 228.03"], "structure": {"about": "In Å, with z along the outward normal. The atoms with lines are numbered, and the rest of the species and the slab's nearest atoms follow.", "cell_ang": [[10.891, 0.0, 0.0], [-3.63, 10.268, 0.0], [0.0, 0.0, 20.0]], "atoms": ["N1 0.00 0.00 0.00", "C2 0.35 -1.39 0.25", "N3 1.84 -1.38 0.44", "C4 1.04 0.86 0.45", "Mo5 1.43 0.58 -1.64", "Mo6 -0.45 -2.17 -1.67", "Mo7 -1.37 0.51 -1.59", "C 2.25 0.04 0.38", "H 0.84 1.73 1.07", "H 3.16 0.28 0.94", "H 2.13 -1.88 1.28", "H -0.15 -1.81 1.13", "Mo 2.34 -2.17 -1.55", "Mo -2.23 3.00 -1.69", "Mo 2.30 1.76 -3.85", "Mo 0.47 3.05 -1.68", "Mo 0.45 -0.85 -3.81", "Mo 0.46 -4.69 -1.69", "Mo 4.10 0.44 -1.63", "Mo -1.38 -3.43 -3.86", "Mo -0.44 1.73 -3.82", "Mo -3.15 -2.11 -1.69", "Mo -4.08 0.45 -1.68", "Mo -2.26 -0.84 -3.80", "Mo 3.22 3.06 -1.73", "Mo 1.36 -3.40 -3.82", "Mo -2.26 -4.67 -1.70", "Mo 3.17 -0.82 -3.79", "Mo -3.17 1.73 -3.83"]}, "run_times": ["the ground state of a slab in VASP, in PBEsol and then RPBE and then r²SCAN (73 atoms): 2,363 s on 16 vCPUs (Intel Xeon).", "a core hole of a slab in VASP, in PBEsol and then RPBE and then r²SCAN, 7 runs (73 atoms): 1,863 to 2,748 s each on 16 vCPUs (AMD EPYC, Intel Xeon)."]}